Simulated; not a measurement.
{"series": "Core levels after adsorption of ammonia and the methylamines on bare Ru(0001)", "what_changes": "the number of methyl groups", "about": "These values are gathered from the members' own records, and the series may have further members that aren't given here. A pair of members is compared in the methods that have both. The methods disagree on it if two put it in opposite orders, each by more than any stated margin, and it's otherwise too close to tell if one is within that margin. Signs are counted likewise. A percentage is null where the mean size is within the margin. Agreement between methods doesn't show that they're right.", "quantities": [{"quantity": "N 1s binding energy from the Fermi level, in eV", "methods_and_checks": ["Plane-wave PAW DFT in VASP 6.6.1, as the difference of total energies with and without a core hole, corrected on a surface for the hole's periodic images. Each functional takes the same structure, which r²SCAN+rVV10 in our DFT code relaxed, mostly from a learned potential's proposal. Each element's binding energies are tied to one measured line, so the functionals' agreement on their size shows little, and it's their changes between members that test them. The runs have a frozen core, and on our test molecules r²SCAN's 2p shifts of Al, Si, P and S were on average 6 to 7% larger than all-electron PySCF's, by up to 0.6 eV, and some metals' were off by as large a share or more. A small shift whose initial- and final-state parts nearly cancel can be off by a larger one. A member with unlike atoms of an element gives the sort that its note names. Unless the quantity names an element, that atom can be of another element from one member to the next, as the one that binds comes first. Outside metals each face has its own zero, its vacuum level, so a change of binding energy between faces includes that of their potentials, and spectra wouldn't show it as it stands. Members can differ in their site and coverage, and their own records have the known errors."], "members": [{"member": "NH3", "note": "1s of N in NH3, bonded to 3 H, and to Ru of the surface", "r²SCAN": 399.93, "RPBE": 399.91, "PBEsol": 399.86}, {"member": "MeNH2", "note": "1s of N in MeNH2, bonded to 2 H and C, and to Ru of the surface; its sort is unchecked against measurements", "r²SCAN": 399.83, "RPBE": 399.83, "PBEsol": 399.81}, {"member": "HNMe2", "note": "1s of N in HNMe2, bonded to H and 2 C, and to Ru of the surface; its sort is unchecked against measurements", "r²SCAN": 399.89, "RPBE": 399.91, "PBEsol": 399.92}, {"member": "NMe3", "note": "1s of N in NMe3, bonded to 3 C, and to Ru of the surface; its sort is unchecked against measurements", "r²SCAN": 400.14, "RPBE": 400.16, "PBEsol": 400.21}], "agreement": {"margin": 0.1, "all methods": {"on_each_member's_sign": {"agree": 4, "disagree": 0}, "on_each_pair's_order": {"agree": 3, "disagree": 0, "too_close_to_tell": 3}}, "RPBE against r²SCAN": {"on_each_member's_sign": {"agree": 4, "disagree": 0}, "on_each_pair's_order": {"agree": 3, "disagree": 0, "too_close_to_tell": 3}, "mean_difference": 0.005, "mean_absolute_difference_as_percent_of_the_mean_size": 0.0, "mean_absolute_difference_in_changes_between_members_as_percent_of_their_mean_size": 14.4}, "PBEsol against r²SCAN": {"on_each_member's_sign": {"agree": 4, "disagree": 0}, "on_each_pair's_order": {"agree": 3, "disagree": 0, "too_close_to_tell": 3}, "mean_difference": 0.0025, "mean_absolute_difference_as_percent_of_the_mean_size": 0.0, "mean_absolute_difference_in_changes_between_members_as_percent_of_their_mean_size": 48.5}}}, {"quantity": "shift of the named atom's line from the free molecule's, in eV", "methods_and_checks": ["Plane-wave PAW DFT in VASP 6.6.1, as the difference of total energies with and without a core hole, corrected on a surface for the hole's periodic images. Each functional takes the same structure, which r²SCAN+rVV10 in our DFT code relaxed, mostly from a learned potential's proposal. Each element's binding energies are tied to one measured line, so the functionals' agreement on their size shows little, and it's their changes between members that test them. The runs have a frozen core, and on our test molecules r²SCAN's 2p shifts of Al, Si, P and S were on average 6 to 7% larger than all-electron PySCF's, by up to 0.6 eV, and some metals' were off by as large a share or more. A small shift whose initial- and final-state parts nearly cancel can be off by a larger one. A member with unlike atoms of an element gives the sort that its note names. Unless the quantity names an element, that atom can be of another element from one member to the next, as the one that binds comes first. Outside metals each face has its own zero, its vacuum level, so a change of binding energy between faces includes that of their potentials, and spectra wouldn't show it as it stands. Members can differ in their site and coverage, and their own records have the known errors."], "members": [{"member": "NH3", "note": "1s of N in NH3, bonded to 3 H, and to Ru of the surface; counted from free NH3's N bonded to 3 H", "r²SCAN": -0.54, "RPBE": -0.75, "PBEsol": -0.49}, {"member": "MeNH2", "note": "1s of N in MeNH2, bonded to 2 H and C, and to Ru of the surface; counted from free MeNH2's N bonded to 2 H and C; its sort is unchecked against measurements", "r²SCAN": -0.22, "RPBE": -0.38, "PBEsol": -0.16}, {"member": "HNMe2", "note": "1s of N in HNMe2, bonded to H and 2 C, and to Ru of the surface; counted from free HNMe2's N bonded to H and 2 C; its sort is unchecked against measurements", "r²SCAN": 0.08, "RPBE": -0.06, "PBEsol": 0.13}, {"member": "NMe3", "note": "1s of N in NMe3, bonded to 3 C, and to Ru of the surface; counted from free NMe3's N bonded to 3 C; its sort is unchecked against measurements", "r²SCAN": 0.44, "RPBE": 0.29, "PBEsol": 0.47}], "agreement": {"margin": 0.1, "all methods": {"on_each_member's_sign": {"agree": 3, "disagree": 0, "too_close_to_tell": 1}, "on_each_pair's_order": {"agree": 6, "disagree": 0}}, "RPBE against r²SCAN": {"on_each_member's_sign": {"agree": 3, "disagree": 0, "too_close_to_tell": 1}, "on_each_pair's_order": {"agree": 6, "disagree": 0}, "mean_difference": -0.165, "mean_absolute_difference_as_percent_of_the_mean_size": 51.6, "mean_absolute_difference_in_changes_between_members_as_percent_of_their_mean_size": 6.8}, "PBEsol against r²SCAN": {"on_each_member's_sign": {"agree": 3, "disagree": 0, "too_close_to_tell": 1}, "on_each_pair's_order": {"agree": 6, "disagree": 0}, "mean_difference": 0.0475, "mean_absolute_difference_as_percent_of_the_mean_size": 14.8, "mean_absolute_difference_in_changes_between_members_as_percent_of_their_mean_size": 2.8}}}, {"quantity": "shift from the substrate's own line, of a surface atom that the species has changed, in eV", "methods_and_checks": ["Plane-wave PAW DFT in VASP 6.6.1, as the difference of total energies with and without a core hole, corrected on a surface for the hole's periodic images. Each functional takes the same structure, which r²SCAN+rVV10 in our DFT code relaxed, mostly from a learned potential's proposal. Each element's binding energies are tied to one measured line, so the functionals' agreement on their size shows little, and it's their changes between members that test them. The runs have a frozen core, and on our test molecules r²SCAN's 2p shifts of Al, Si, P and S were on average 6 to 7% larger than all-electron PySCF's, by up to 0.6 eV, and some metals' were off by as large a share or more. A small shift whose initial- and final-state parts nearly cancel can be off by a larger one. A member with unlike atoms of an element gives the sort that its note names. Unless the quantity names an element, that atom can be of another element from one member to the next, as the one that binds comes first. Outside metals each face has its own zero, its vacuum level, so a change of binding energy between faces includes that of their potentials, and spectra wouldn't show it as it stands. Members can differ in their site and coverage, and their own records have the known errors."], "members": [{"member": "NH3", "note": "3d5/2 of surface Ru bonded to 9 Ru, and to N of the species", "r²SCAN": -0.15, "RPBE": -0.15, "PBEsol": -0.13}, {"member": "MeNH2", "note": "3d5/2 of surface Ru bonded to 9 Ru, and to N of the species; its sort is unchecked against measurements", "r²SCAN": -0.15, "RPBE": -0.15, "PBEsol": -0.12}, {"member": "HNMe2", "note": "3d5/2 of surface Ru bonded to 9 Ru, and to N of the species; its sort is unchecked against measurements", "r²SCAN": -0.16, "RPBE": -0.17, "PBEsol": -0.14}, {"member": "NMe3", "note": "3d5/2 of surface Ru bonded to 9 Ru, and to N of the species; its sort is unchecked against measurements", "r²SCAN": -0.2, "RPBE": -0.2, "PBEsol": -0.17}], "agreement": {"margin": 0.1, "all methods": {"on_each_member's_sign": {"agree": 4, "disagree": 0}, "on_each_pair's_order": {"agree": 0, "disagree": 0, "too_close_to_tell": 6}}, "RPBE against r²SCAN": {"on_each_member's_sign": {"agree": 4, "disagree": 0}, "on_each_pair's_order": {"agree": 0, "disagree": 0, "too_close_to_tell": 6}, "mean_difference": -0.0025, "mean_absolute_difference_as_percent_of_the_mean_size": 1.5, "mean_absolute_difference_in_changes_between_members_as_percent_of_their_mean_size": null}, "PBEsol against r²SCAN": {"on_each_member's_sign": {"agree": 4, "disagree": 0}, "on_each_pair's_order": {"agree": 0, "disagree": 0, "too_close_to_tell": 6}, "mean_difference": 0.025, "mean_absolute_difference_as_percent_of_the_mean_size": 15.2, "mean_absolute_difference_in_changes_between_members_as_percent_of_their_mean_size": null}}}, {"quantity": "C 1s binding energy from the Fermi level, in eV", "methods_and_checks": ["Plane-wave PAW DFT in VASP 6.6.1, as the difference of total energies with and without a core hole, corrected on a surface for the hole's periodic images. Each functional takes the same structure, which r²SCAN+rVV10 in our DFT code relaxed, mostly from a learned potential's proposal. Each element's binding energies are tied to one measured line, so the functionals' agreement on their size shows little, and it's their changes between members that test them. The runs have a frozen core, and on our test molecules r²SCAN's 2p shifts of Al, Si, P and S were on average 6 to 7% larger than all-electron PySCF's, by up to 0.6 eV, and some metals' were off by as large a share or more. A small shift whose initial- and final-state parts nearly cancel can be off by a larger one. A member with unlike atoms of an element gives the sort that its note names. Unless the quantity names an element, that atom can be of another element from one member to the next, as the one that binds comes first. Outside metals each face has its own zero, its vacuum level, so a change of binding energy between faces includes that of their potentials, and spectra wouldn't show it as it stands. Members can differ in their site and coverage, and their own records have the known errors."], "members": [{"member": "MeNH2", "note": "1s of C in MeNH2, bonded to 3 H and N; its sort is unchecked against measurements", "r²SCAN": 285.7, "RPBE": 285.67, "PBEsol": 285.55}, {"member": "HNMe2", "note": "1s of C in HNMe2, bonded to 3 H and N; its sort is unchecked against measurements", "r²SCAN": 285.58, "RPBE": 285.55, "PBEsol": 285.44}, {"member": "NMe3", "note": "1s of C in NMe3, bonded to 3 H and N; its sort is unchecked against measurements", "r²SCAN": 285.54, "RPBE": 285.49, "PBEsol": 285.39}], "agreement": {"margin": 0.1, "all methods": {"on_each_member's_sign": {"agree": 3, "disagree": 0}, "on_each_pair's_order": {"agree": 2, "disagree": 0, "too_close_to_tell": 1}}, "RPBE against r²SCAN": {"on_each_member's_sign": {"agree": 3, "disagree": 0}, "on_each_pair's_order": {"agree": 2, "disagree": 0, "too_close_to_tell": 1}, "mean_difference": -0.0367, "mean_absolute_difference_as_percent_of_the_mean_size": 0.0, "mean_absolute_difference_in_changes_between_members_as_percent_of_their_mean_size": 12.5}, "PBEsol against r²SCAN": {"on_each_member's_sign": {"agree": 3, "disagree": 0}, "on_each_pair's_order": {"agree": 2, "disagree": 0, "too_close_to_tell": 1}, "mean_difference": -0.147, "mean_absolute_difference_as_percent_of_the_mean_size": 0.1, "mean_absolute_difference_in_changes_between_members_as_percent_of_their_mean_size": 6.3}}}]}